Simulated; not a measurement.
{"formula": "Mn4Co3", "space_group": "R-3", "property": "magnetocrystalline anisotropy and orbital moments", "method": {"name": "r²SCAN with spin–orbit coupling, in the projected form, by second variation, summed by tetrahedra, without the spins' canting", "program": "dft", "known_error": "On 20 ferromagnetic metals in our tests, given their measured structures and orders, it had the measured easy direction for 16 and the anisotropy constant within a factor of two for 10, but another order can reverse its sign. r²SCAN has no unique form for spins that can tilt. On 60 random magnets with small cells, in the DFT code but with smearing, older PAW data and coarser k-meshes, the spin–orbit part in its multicollinear form, which we trust less, differed from the projected form's by a median of 21%, and had the other sign for 6."}, "notes": ["These values belong to the calculated collinear order, which may well not be the real one, and another order would have others.", "The anisotropy is for 0 K, and includes the dipolar energy. We haven't tested the orbital moments against measurements.", "The remaining notes are on the crystal's structure and ground state.", "r²SCAN puts the magnetic metals Cr, Fe and Co too low in energy beside many of their compounds, so one that has been made can seem unstable, most of all where that element is among its competing phases.", "r²SCAN can give a metal moments that are too large, or that the real one lacks, and can choose the wrong order.", "r²SCAN's large moments on Mn made several metals' volumes over 5% too large in our tests."], "caution": "Some of these results are doubtful; see the notes after them.", "structure": {"cell": {"a": 10.756, "c": 4.986}, "sites": [["Mn", "3a", 0, 0, 0], ["Mn", "3b", 0, 0, 0.5], ["Mn", "18f", 0.0493, 0.2446, 0.1713], ["Co", "18f", 0.0484, 0.2365, 0.6704]], "relaxed_in": "r²SCAN", "starting_structure": "a calculated one from the Alexandria database"}, "values": {"anisotropy_constant_MJ_per_m3": -0.025, "anisotropy_energy_meV_per_magnetic_atom": -0.0019, "easy_plane_at_right_angles_to": "c", "direction_is_clear_of_the_k_point_error": false, "spin_magnetisation_T": 1.83, "orbital_moments_μB": {"spins along c": {"Mn1": 0.012, "Mn2": 0.014, "Mn3": 0.012, "Co": 0.038}, "spins along a": {"Mn1": 0.011, "Mn2": 0.011, "Mn3": 0.012, "Co": 0.037}}}, "ground_state": {"method": "r²SCAN", "program": "dft", "energy_above_hull_meV_per_atom": 49, "magnetic_order": "ferrimagnetic"}, "notes_on_the_results": {"notes": ["In the calculated order, spins are parallel out to 2.45 Å, and opposed in all of the Mn1–Mn2 pairs at 2.49 Å and in all of the Mn1–Mn3 pairs at 2.56 Å. An element's sites are numbered as they come in the structure. The real crystal's pattern can be another.", "Spin–orbit coupling is added to the collinear state by second variation. In r²SCAN the spin moments within atomic spheres are Mn1 −3.45, Mn2 3.16, Mn3 3.17, Co 1.38 μB. The magnetic atoms are taken to be those of Mn1, Mn2, Mn3 and Co.", "The spins come out lying in the plane at right angles to c. Along c they cost 0.0019 meV per magnetic atom more, so K = −0.0254 MJ/m³, to within about 0.0182 from the k-points and how they are summed. K is too near its error, so which direction is easier isn't settled.", "In meV per magnetic atom, the energy along a less that along c is made of +0.0010 from spin–orbit coupling in second variation with smearing, −0.0027 from removing the smearing and −0.0002 from the dipolar fields between the atoms (without a sample's shape). Half the change in each element's spin–orbit energy is Mn +0.0027, Co −0.0017. That splits what two elements cause together equally between them, and would add up to the first part if second order were exact. The shares leave out what removing the smearing adds, so they are at best a rough guide to which element causes the anisotropy.", "Orbital moments are means over a site's atoms, projected on orthogonalised (Löwdin) atomic orbitals, in second variation, and positive where parallel to the atom's spin.", "The anisotropy field 2|K|/M would be 0.0349 T, but no field, magnetic hardness or energy product is given as a value, since K's sign isn't settled.", "The dipolar part is summed over the spin density of the run without spin–orbit coupling. It leaves out each atom's field on itself, taking an atom to be all the points that lie nearest to it. With touching spheres as the atoms, it would be −0.0003 meV per magnetic atom, in place of −0.0002.", "In its projected form, r²SCAN sees the spin density only along the direction that is being tested, so a tilt of the spins away from that direction has no exchange field. Symmetry lets the spins cant when they lie along some of these directions. The projected form leaves out the energy of that canting, which can exceed the whole anisotropy, and reverse its sign.", "The finest k-mesh has 2,048 points. The directions' energies are summed on it by tetrahedra, which have no smearing but converge more slowly with the k-mesh. The density, the spin and orbital moments and the elements' shares have a Gaussian smearing of 0.1 eV. The PAW data and the cutoff, of 561 eV, are the defaults of the DFT code."]}, "run_times": {"this_property": ["r²SCAN single point (14 atoms, 256 k-points, spin-polarised): 38 s on 8 vCPUs (Intel Xeon).", "NumPy and SciPy, dipolar sum over the spin density: 8 s on 8 vCPUs (Intel Xeon).", "r²SCAN single point with force-theorem magnetic anisotropy, continued from the converged state (14 atoms, 256 k-points, 2,048-point k-mesh for the non-self-consistent bands, spin-polarised): 10 min on 8 vCPUs (Intel Xeon).", "Together these used 86 vCPU-minutes."]}}